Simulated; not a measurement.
{"formula": "Fe2SiO4", "space_group": "R-3", "property": "lattice thermal conductivity", "of": {"temperature_K": 600}, "method": {"name": "the phonons' Boltzmann equation with three-phonon, four-phonon and isotope scattering but none by spins, and wave-like tunnelling between branches, on forces from r²SCAN+U", "program": "The DFT code, phono3py 4.13 and FourPhonon 1.3, with our own scripts for the force constants and the isotopes' scattering", "known_error": "In our test of r²SCAN near 300 K on 44 crystals that are bonded in three dimensions, it lay typically 13% above single crystals' measured values and 50% above polycrystals', and one in ten was off by a factor of 2. None of those was a metal or a magnet, or held hydrogen. Our tests used an earlier version of our scripts."}, "notes": ["The conductivity is a mean over directions, for the perfect lattice as it is at 0 K, whether or not that survives to this temperature.", "The force constants were fitted to the forces in 50 randomly displaced supercells, with Born charges found by perturbation theory with PBEsol+U, on the crystal as relaxed in that, with a U of 3.5 eV on Fe.", "The strongest bonds set the cubic forces' share, which says little of a loosely held atom.", "The carriers' medians are weighted by the heat that each mode carries, and that of the free path needn't be the product of the other two. These medians follow whichever modes still carry the heat, so more scattering can raise them.", "Branches are counted from the lowest at each wavevector.", "The phonons' mesh has 729 wavevectors, and a listed mode's share of the heat is that of all its equivalent wavevectors together. The modes nearest Γ also stand for the longer waves that the mesh misses, so their shares, and those of the lowest frequencies, depend on the mesh.", "Tunnelling between branches is in the conductivity, and is left out of the shares of the heat and of the medians.", "An element's sites are numbered in the order in which the structure lists them.", "The heat capacity and the diffusivity too are the vibrations' alone.", "Wavevectors q are in the reciprocal axes of the conventional cell.", "The remaining notes are on the crystal's structure and ground state.", "The measured crystal that matches it was made under high pressure, and may be only metastable at normal pressure.", "A real form can lie above another if it is made at high pressure or temperature. DFT can also misrank two forms, as r²SCAN puts rutile above anatase, and hcp Co above bcc.", "In our tests on oxides, the gap in r²SCAN with a U missed measured ones by 0.5 eV on average, and was about as often too wide as too narrow.", "r²SCAN+U can choose the wrong magnetic order, or give one to a crystal that really has none.", "With a U, an order of the d orbitals can distort a crystal far more than it really does."], "caution": "Some of these results are doubtful; see the notes after them.", "values": {"conductivity_W_per_m_K": 4.9, "conductivity_by_axis_W_per_m_K": {"a": 4.9, "b": 4.9, "c": 5.0}, "isotopically_pure_conductivity_W_per_m_K": 4.9, "conductivity_in_100_nm_grains_W_per_m_K": 4.2, "frequency_below_which_heat_is_carried_in_100_nm_grains_cm-1": {"50%": 113, "90%": 306}, "percent_of_heat_by_the_lowest_three_branches_in_100_nm_grains": 68, "lattice_thermal_diffusivity_mm2_per_s": 1.3, "isochoric_heat_capacity_MJ_per_m3_K": 3.74, "heat_carriers": {"median_free_path_nm": 11, "median_speed_km_per_s": 3.7, "median_lifetime_ps": 2.7, "percent_of_heat_capacity_that_carries_half_the_heat": 1.2}, "frequency_below_which_heat_is_carried_cm-1": {"50%": 101, "90%": 282}, "percent_of_heat_by_frequency_cm-1": {"0 to 50": 11, "50 to 100": 38, "100 to 150": 25, "150 to 200": 8, "200 to 250": 4, "250 to 300": 4, "300 to 350": 3, "350 to 400": 2, "over 400": 4}, "percent_of_heat_by_branch": {"1": 22, "2": 27, "3": 25, "4": 2, "5": 2, "6": 2, "7 to 42": 22}, "modes_that_carry_the_most_heat": [{"branch": 3, "at": "q = (1/9, 0, 0)", "equivalent_wavevectors": 6, "frequency_cm-1": 57, "speed_km_per_s": 7.6, "lifetime_ps": 12, "percent_of_heat": 6.9}, {"branch": 3, "at": "q = (0, 0, 1/3)", "equivalent_wavevectors": 2, "frequency_cm-1": 61, "speed_km_per_s": 7.8, "lifetime_ps": 14, "percent_of_heat": 3.4}, {"branch": 3, "at": "q = (1/9, 0, 1/3)", "equivalent_wavevectors": 6, "frequency_cm-1": 83, "speed_km_per_s": 7.4, "lifetime_ps": 6.1, "percent_of_heat": 3.1}, {"branch": 1, "at": "q = (1/9, 0, 0)", "equivalent_wavevectors": 6, "frequency_cm-1": 28, "speed_km_per_s": 3.8, "lifetime_ps": 15, "percent_of_heat": 2.2}, {"branch": 2, "at": "q = (1/9, 0, 0)", "equivalent_wavevectors": 6, "frequency_cm-1": 29, "speed_km_per_s": 4.0, "lifetime_ps": 13, "percent_of_heat": 2.0}, {"branch": 3, "at": "q = (0, 1/9, 1/3)", "equivalent_wavevectors": 6, "frequency_cm-1": 83, "speed_km_per_s": 7.5, "lifetime_ps": 3.8, "percent_of_heat": 2.0}, {"branch": 3, "at": "q = (1/9, 1/9, 0)", "equivalent_wavevectors": 6, "frequency_cm-1": 96, "speed_km_per_s": 7.0, "lifetime_ps": 4.3, "percent_of_heat": 1.6}, {"branch": 2, "at": "q = (1/9, 0, 1/3)", "equivalent_wavevectors": 6, "frequency_cm-1": 43, "speed_km_per_s": 4.0, "lifetime_ps": 10, "percent_of_heat": 1.5}], "heat_capacity_weighted_anharmonic_linewidth_percent_of_frequency": 3.5, "cubic_forces_at_classical_thermal_displacements_percent_of_harmonic": 21, "four_phonon_percent_of_heat_carrying_phonons_scattering": 8, "tunnelling_percent_of_conductivity": 16}, "structure": {"cell": {"a": 5.819, "c": 14.362}, "sites": [["Fe", "3a", 0, 0, 0], ["Fe", "9d", 0.5, 0, 0.5], ["Si", "6c", 0, 0, 0.375], ["O", "6c", 0, 0, 0.2604], ["O", "18f", 0.0243, 0.5063, 0.2529]], "relaxed_in": "r²SCAN+U (U = 2.5 eV on Fe)", "starting_structure": "a measured one from the Crystallography Open Database"}, "ground_state": {"method": "r²SCAN+U", "program": "dft", "energy_above_hull_meV_per_atom": 16, "magnetic_order": "antiferromagnetic"}, "notes_on_the_results": {"notes": ["Those differ slightly, which adds to the error of any difference between the runs, and can by itself fail a check.", "The isotopes' scattering is by Tamura's formula, with each atom's density of modes from our own sum over 23,809 wavevectors, in place of phono3py's widths.", "The forces are those of the antiferromagnetic state that was calculated, at 0 K. Its spins or orbitals then have less symmetry than the crystal, so the fit averages the force constants over their domains, and misses the harmonic forces by 3.5%. Heat that the spins carry is left out, and so is their scattering of phonons. That scattering would lower the lattice's part, above all where the spins are disordered. In our test at 300 K, MnF₂, MnO and MnTe, and NiO and Fe₂O₃ with a U, came out at 0.7 to 1.4 times their measured conductivities, but Cr₂O₃ at 3.4 times.", "The conductivity along c may not be converged, since the mesh of phonons has no more wavevectors along c than the coarser one that checks it.", "The conductivity would be 8% higher without four-phonon scattering, and 1% higher in the relaxation-time approximation.", "Our own correction for the longest sound waves, which phono3py's mesh samples poorly, gives 10% of the conductivity.", "The grains' walls are taken to scatter every phonon. The conductivity in grains includes 0.80 W/(m K) of tunnelling, which was calculated again with the walls' scattering added to the modes' widths.", "Tunnelling isn't calculated again for the mean values without four-phonon scattering and with one isotope of each element, but is held at 0.79 W/(m K).", "By the fitted force constants, the lowest optical mode at Γ is 143 cm⁻¹, moving the atoms mostly perpendicular to c, with 95% of its kinetic energy on Fe (95% on Fe2); and the lowest mode of the waves that double the cell, at q = (1/2, 0, 1/2), is 121 cm⁻¹, moving the atoms mostly along c, with 53% of its kinetic energy on Fe (53% on Fe2), 31% on O (21% on O2 and 10% on O1) and 16% on Si. A mode can be low because its atoms are heavy, so these shares needn't show which atom is held most loosely.", "A separate calculation of its harmonic spectrum, by frozen waves, found no imaginary mode at its own wavevectors.", "The remaining notes are on the crystal's structure and ground state.", "The crystal's structure is within 0.1 Å of space group Fd-3m.", "The crystal's relaxation began in space group Fd-3m with 14 atoms in the primitive cell, and didn't keep that symmetry.", "The crystal lies 16 meV per atom above another structure of this formula, a measured one (COD 9000469) in space group Pnma.", "The lowest calculated mixture of competing phases rests on the fitted energy of Fe, with which that metal's compounds are usually off by 0.1 eV for each of its atoms, and seldom by over 0.3. Alloys and other metal-rich compounds of Fe are left out in r²SCAN+U, and one of them might lower the mixture."]}, "run_times": {"this_property": ["Drawing of randomly displaced supercells: 2 s on 4 vCPUs (AMD EPYC).", "r²SCAN+U single point, 53 runs (spin-polarised): from 52 s (140 atoms, 2 k-points) to 8.9 min (140 atoms, 6 k-points) on 16 vCPUs (AMD EPYC), summing to 2.4 h.", "r²SCAN+U single point, with its SCF unconverged (140 atoms, 6 k-points, spin-polarised): 41 min on 16 vCPUs (AMD EPYC).", "r²SCAN+U single point (140 atoms, 6 k-points, spin-polarised): 28 min on 32 vCPUs (AMD EPYC).", "PBEsol+U single point, 2 runs (28 atoms, 32 k-points, spin-polarised): 20 s each on 4 vCPUs (AMD EPYC).", "PBEsol+U search for the lowest filling of the orbitals (28 atoms, 16 k-points, spin-polarised, light settings): 1.8 min on 4 vCPUs (AMD EPYC).", "PBEsol+U relaxation, 2 runs (28 atoms, spin-polarised): 24 s (32 k-points, 8 steps) and 24 s (196 k-points, 2 steps) on 16 vCPUs (AMD EPYC).", "PBEsol+U single point with band energies, 2 runs (28 atoms, 196 k-points, spin-polarised): 39 s (bands at 51 k-points) and 39 s (bands at 40 k-points) on 16 vCPUs (AMD EPYC).", "PBEsol+U DFPT permittivity and Born charges with their ground state (28 atoms, 64 k-points, 128-point k-mesh for the field's response in a reduced basis, spin-polarised): 8.8 min on 16 vCPUs (AMD EPYC).", "phono3py and FourPhonon, phonon Boltzmann transport with three-phonon scattering and randomly sampled four-phonon processes, after a fit of force constants to given forces (14 atoms, 729 three-phonon q-points): 7.2 min on 16 vCPUs (AMD EPYC).", "Together these used 69 vCPU-hours."]}}